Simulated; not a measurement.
{"formula": "LaMoO4", "space_group": "P4/nbm", "property": "lattice thermal conductivity", "of": {"temperature_K": 300}, "method": {"name": "harmonic phonons by finite displacements in r²SCAN+U", "program": "Our DFT code for the forces and phonopy 4.13 for the interpolation, with our own scripts for the force constants and sums", "known_error": "In our tests of r²SCAN, 11 of 136 crystals with a measured structure had an imaginary mode, and in 7 crystals whose lowest mode was at 20i to 73i cm⁻¹, VASP's lay within 9 cm⁻¹ of it."}, "notes": ["Its magnetic state has less symmetry than its space group, as has any distortion that comes with it, which can split modes, and where it makes two kinds of one named point, the softer is listed.", "The remaining notes are on the crystal's structure and ground state.", "The gap in r²SCAN+U may be too narrow, but a U on Mo or W can also open a gap in a crystal that is really a metal.", "r²SCAN+U can choose the wrong magnetic order, or give one to a crystal that really has none.", "A U can give moments to a compound with one d electron that really has none, as it does the metal SrVO₃, and VO₂, whose ions really pair."], "caution": "Some of these results are doubtful; see the notes after them.", "structure": {"origin_choice": 2, "cell": {"a": 5.697, "c": 5.173}, "sites": [["La", "2a", 0.25, 0.25, 0], ["Mo", "2d", 0.75, 0.25, 0.5], ["O", "8m", 0.0773, 0.9227, 0.2626]], "relaxed_in": "r²SCAN+U (U = 2.7 eV on Mo)", "starting_structure": "a calculated one from the Alexandria database"}, "values": {"conductivity_W_per_m_K": null}, "ground_state": {"method": "r²SCAN+U", "program": "our DFT code", "energy_above_hull_meV_per_atom": 38, "magnetic_order": "antiferromagnetic"}, "notes_on_the_results": {"notes": ["No conductivity was calculated, since the Boltzmann equation needs every phonon to be real.", "There are imaginary modes at 3 of the 8 wavevectors that were calculated. The lowest calculated mode is 75i cm⁻¹ at M. It has 61% of its kinetic energy on O, 22% on La and 17% on Mo. O moves furthest. So the crystal would distort at 0 K, unless zero-point motion prevents it. Heat can make such a structure stable, which harmonic phonons can't show.", "The remaining notes are on the crystal's structure and ground state.", "The crystal's relaxation began in space group Pnc2 with 12 atoms in the primitive cell, and ended within 0.03 Å of the higher symmetry of space group P4/nbm.", "Another structure of this formula, one from Alexandria in space group C2/c, lies 28 meV per atom below the crystal."]}, "run_times": {"this_property": ["Our DFT code, r²SCAN+U single point, 85 runs (spin-polarised): from 37 s (12 atoms, 384 k-points) to 2.2 min (24 atoms, 192 k-points) on 16 vCPUs (AMD EPYC), summing to 2.2 h.", "Our DFT code, PBEsol+U single point, 5 runs (12 atoms, spin-polarised): from 8 s (36 k-points, light settings) to 38 s (250 k-points) on 4 vCPUs (AMD EPYC), summing to 81 s.", "Our DFT code, PBEsol+U search for the lowest filling of the orbitals, 2 runs (12 atoms, 3×3×3 k-mesh, spin-polarised, light settings): 9 to 69 s each on 4 vCPUs (AMD EPYC).", "Our DFT code, PBEsol+U relaxation (12 atoms, 120 k-points, spin-polarised, 13 steps): 36 s on 16 vCPUs (AMD EPYC).", "Our DFT code, PBEsol+U single point with band energies, 2 runs (12 atoms, 250 k-points, spin-polarised): 18 s (bands at 10 k-points) and 22 s (bands at 127 k-points) on 16 vCPUs (AMD EPYC).", "Our DFT code, PBEsol+U DFPT permittivity and Born charges with their ground state (12 atoms, 128 k-points, further k-points of its own for the field's response, spin-polarised): 38 s on 16 vCPUs (AMD EPYC).", "phonopy, phonon spectrum and thermal properties from given force constants (12 atoms): 2 s on 4 vCPUs (AMD EPYC).", "phonopy, phonon density of states from given force constants (12 atoms): 2 s on 4 vCPUs (AMD EPYC).", "Together these used 36 vCPU-hours."]}}